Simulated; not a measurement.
{"formula": "C18H12CrN3O2", "space_group": "P-1", "property": "effective masses", "method": {"name": "r²SCAN+rVV10 without spin–orbit coupling or phonons, as the bare bands' conductivity masses, averaged over each edge's carriers at 300 K", "program": "The DFT code and BoltzTraP2 26.3.1", "known_error": "We have no test on magnets or on crystals of molecules or on bands as narrow as its electrons', whose masses depend strongly on the functional, and whose real carriers often hop as small polarons."}, "notes": ["A carrier's mass is the harmonic mean over directions.", "The distance to the next band is the least at one k-point, among the states within 0.1 eV of the edge.", "A density-of-states mass is that of one band with both spins which would hold as many carriers.", "The moments are held in their order, which a real crystal may have lost at 300 K. Another order, even of nearly the same energy, can halve or double a heavy mass.", "Coordinates of k are in the reciprocal axes of the conventional cell.", "The remaining notes are on the crystal's structure and ground state.", "Without a U, the gap in r²SCAN+rVV10 of a compound with moments on an open d shell can be several times too narrow.", "r²SCAN+rVV10 can choose the wrong magnetic order, or give one to a crystal that really has none."], "caution": "Some of these results are doubtful; see the notes after them.", "values": {"electron_mass_mₑ": 9.0, "electron_masses_by_direction_mₑ": {"at 19° from the normal to the ac plane": 4.7, "at 11° from c": 11, "at 4° from the normal to the bc plane": 34}, "electron_density_of_states_mass_mₑ": 5.6, "effective_density_of_conduction_states_at_300_K_per_cm3": 3.3e+20, "conduction_bottom_at": "zone-boundary point k = (0.5, 0, 0.5)", "distance_to_the_next_conduction_band_of_its_spin_eV": 0.02, "distance_to_the_conduction_bottom_of_the_other_spin_eV": 0.04, "hole_mass_mₑ": 2.9, "hole_masses_by_direction_mₑ": {"at 11° from [11−1]": 1.8, "at 16° from [1−10]": 2.6, "at 12° from [111]": 17}, "hole_density_of_states_mass_mₑ": 3.7, "effective_density_of_valence_states_at_300_K_per_cm3": 1.8e+20, "valence_top_at": "near k = (0.26, −0.24, 0.14)", "distance_to_the_next_valence_band_of_its_spin_eV": 0.02, "distance_to_the_valence_top_of_the_other_spin_eV": 0.02}, "structure": {"cell": {"a": 7.109, "b": 8.138, "c": 12.974, "alpha": 80.45, "beta": 76.49, "gamma": 74.74}, "sites": [["N", "2i", 0.0117, 0.3601, 0.1797], ["N", "2i", 0.2212, 0.9927, 0.6266], ["N", "2i", 0.3669, 0.7166, 0.7738], ["H", "2i", 0.0768, 0.4387, 0.7311], ["H", "2i", 0.1245, 0.7421, 0.1374], ["H", "2i", 0.2122, 0.6176, 0.4119], ["H", "2i", 0.2203, 0.917, 0.9848], ["H", "2i", 0.2268, 0.1658, 0.7228], ["H", "2i", 0.2792, 0.8203, 0.2509], ["H", "2i", 0.2923, 0.3911, 0.5702], ["H", "2i", 0.3214, 0.1081, 0.2631], ["H", "2i", 0.3341, 0.6221, 0.9705], ["H", "2i", 0.3283, 0.325, 0.384], ["H", "2i", 0.4316, 0.0683, 0.8469], ["H", "2i", 0.4501, 0.3653, 0.8591], ["Cr", "2i", 0.1692, 0.7926, 0.7365], ["C", "2i", 0.0155, 0.5153, 0.1958], ["C", "2i", 0.1143, 0.122, 0.084], ["C", "2i", 0.1273, 0.2907, 0.0911], ["C", "2i", 0.1324, 0.6132, 0.1222], ["C", "2i", 0.214, 0.7893, 0.5199], ["C", "2i", 0.2269, 0.0445, 0.9949], ["C", "2i", 0.2308, 0.7427, 0.4195], ["C", "2i", 0.2372, 0.9554, 0.5262], ["C", "2i", 0.2406, 0.1442, 0.6409], ["C", "2i", 0.2465, 0.5472, 0.0303], ["C", "2i", 0.249, 0.3803, 0.0122], ["C", "2i", 0.2692, 0.8589, 0.3284], ["C", "2i", 0.2754, 0.0725, 0.4349], ["C", "2i", 0.2773, 0.2687, 0.5548], ["C", "2i", 0.2908, 0.0205, 0.3341], ["C", "2i", 0.2953, 0.2329, 0.4524], ["C", "2i", 0.3467, 0.1335, 0.9155], ["C", "2i", 0.3594, 0.2975, 0.9218], ["O", "2i", 0.0042, 0.9479, 0.8362], ["O", "2i", 0.177, 0.6918, 0.6107]], "relaxed_in": "r²SCAN+rVV10", "starting_structure": "a measured one from the Crystallography Open Database"}, "ground_state": {"method": "r²SCAN+rVV10", "program": "dft", "energy_above_hull_meV_per_atom": 242, "magnetic_order": "ferromagnetic", "kind_of_order_is_decided_in_this_method": false}, "notes_on_the_results": {"notes": ["HSE06 puts the conduction bottom at zone-boundary point k = (0, 0, 0.5), so the electrons' masses may differ from these.", "HSE06 puts the valence top at zone-boundary point k = (0.5, 0, 0.5), so the holes' masses may differ from these.", "The remaining notes are on the crystal's structure and ground state.", "The magnetic order is undecided, since the lowest states are too close to rank with confidence. The spins lie 7.1 Å or more apart and hardly couple, so they would be paramagnetic at all but the lowest temperatures."]}, "run_times": {"this_property": ["r²SCAN+rVV10 single point with band energies, 6 runs (72 atoms, 72 k-points, spin-polarised): from 73 s (bands at 2 k-points) to 9.3 min (bands at 320 k-points) on 16 vCPUs, summing to 24 min.", "BoltzTraP2, band interpolation and Boltzmann transport (72 atoms, 15 bands, 558 irreducible k-points): 8 s on 4 vCPUs (AMD EPYC).", "Together these used 6.4 vCPU-hours."]}}